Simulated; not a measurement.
{"formula": "Sc4Ir3Zn", "space_group": "R-3m", "property": "electric field gradients and quadrupole couplings", "method": {"name": "r²SCAN", "program": "dft", "known_error": "In our tests on 74 crystals, 83 quadrupole couplings of various elements lay typically 10% from the measured ones, and within 25% four times in five, though small ones can be far off."}, "notes": ["Spin–orbit coupling is left out, which can move the gradients at and beside Ir. In our tests it moved some heavy elements' by next to nothing, and Bi's in Bi₂Se₃ by over half."], "caution": "Some of these results are doubtful; see the notes after them.", "values": {"sites": null}, "structure": {"cell": {"a": 4.565, "c": 22.512}, "sites": [["Sc", "6c", 0, 0, 0.1231], ["Sc", "6c", 0, 0, 0.3735], ["Ir", "3a", 0, 0, 0], ["Ir", "6c", 0, 0, 0.2489], ["Zn", "3b", 0, 0, 0.5]], "relaxed_in": "r²SCAN", "starting_structure": "a guess, made by putting other elements into another crystal's structure, and relaxing or resizing it with learned potentials"}, "ground_state": {"method": "r²SCAN", "program": "dft", "energy_above_hull_meV_per_atom": 0, "magnetic_order": "none"}, "notes_on_the_results": {"notes": ["The gradients are for atoms at rest. Vzz is the tensor's principal value of largest size, in 10²¹ V/m², and η its asymmetry. C_Q is the size of eQVzz/h, for ¹⁹¹Ir, which has spin 3/2 and Q = +816 mb (Stone, IAEA, INDC(NDS)-0833, 2021). A site's number counts its element's sites in the structure's order. None is given as a value, since a gradient at Ir didn't settle.", "The gradient at Ir1 didn't settle, since its Vzz of about +0.17 changes by 0.06 on a coarser mesh of k-points.", "At Ir2, Vzz = −4.33 along c (towards a neighbouring Sc) and η = 0, so ¹⁹¹Ir has C_Q = 85.5 MHz and its NQR line at 42.7 MHz.", "By Löwdin's projections, Ir2's d orbitals hold 8.15 electrons, and dxy + dx²−y² − (dxz + dyz)/2 − dz² is 0.00, with z along the axis of Vzz. These counts move charge from anions to cations, so they compare only between sites with like neighbours, and to about 0.03 electron. A positive imbalance makes Vzz more positive, but uneven p orbitals, which aren't counted, often outweigh it.", "Vzz at other sites: Sc1 −1.45, Sc2 +1.35, Zn −0.31.", "At another element's site that isn't called unsure, a coarser mesh of k-points may change the gradient by up to a quarter, or by 0.04 × 10²¹ V/m² where it is small.", "The remaining notes are on the crystal's structure and ground state.", "Learned potentials relaxed some other structures of this formula and put them higher, and DFT didn't calculate them, so one may still be lower."]}, "run_times": {"this_property": ["r²SCAN single point with electric field gradients (8 atoms, 2,916 k-points, 800 eV cutoff): 41 s on 16 vCPUs (AMD EPYC).", "r²SCAN single point with electric field gradients (8 atoms, 1,372 k-points, 800 eV cutoff): 75 s on 4 vCPUs (AMD EPYC).", "r²SCAN single point (8 atoms, 864 k-points): 23 s on 4 vCPUs (AMD EPYC).", "Together these used 17 vCPU-minutes."]}}